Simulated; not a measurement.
{"series": "BH2N(C(CH3)(NCH3))(CH3)* → Me-amd* + BH2* (Me-amd is N,N'-dimethylacetamidinate, C4H9N2), on the clean faces of conductors", "what_changes": "the face", "about": "These values are gathered from the members' own records, and the series may have further members that aren't given here. A pair of members is compared in the methods that have both. The methods disagree on it if two put it in opposite orders, each by more than any stated margin, and it's otherwise too close to tell if one is within that margin. Signs are counted likewise. A percentage is null where the mean size is within the margin. Agreement between methods doesn't show that they're right.", "quantities": [{"quantity": "the reaction's energy, in eV", "methods_and_checks": ["Plane-wave PAW DFT. rev-vdW-DF2 made the structures and vibrations, from starts that learned potentials proposed, and r²SCAN+rVV10, optB88-vdW and RPBE are single points on those structures. optB88-vdW is close kin to rev-vdW-DF2, so their agreement shows little, and RPBE has no dispersion, so it binds large fragments too weakly. A star marks what is adsorbed. Each fragment is alone in its cell on a clean face, where a film that grows is crowded and rough. Energies are electronic, with no zero-point energy unless they say so. Against 9 binding energies of H, O and small molecules on Ru, Rh and Ir, derived from measurements, the mean absolute error was 0.33 eV (29% of the mean size) in rev-vdW-DF2, 0.49 (43%) in r²SCAN+rVV10, 0.33 (29%) in optB88-vdW and 0.29 (25%) in RPBE. In rev-vdW-DF2, all of them were too strong. RPBE's error is mostly that of NH₃ and two alkanes, which it binds too weakly or not at all. In rev-vdW-DF2, 7 differences between them of over 0.2 eV (0.61 on average) were 25% off, and 100% had the right sign. So rev-vdW-DF2 missed our pass mark (0.2 eV and 25%, with differences under 50% off and 85% right in sign). Trends between faces are barely tested. No measured case had a halogen, a precursor or a large ligand, or was on Mo or a compound."], "members": [{"member": "Co(0001)", "rev-vdW-DF2": 0.72, "r²SCAN+rVV10": 0.82, "optB88-vdW": 0.7, "RPBE": 0.68}, {"member": "Cu(111)", "rev-vdW-DF2": 1.09, "r²SCAN+rVV10": 1.03, "optB88-vdW": 1.08, "RPBE": 0.93}, {"member": "Ir(111)", "rev-vdW-DF2": 0.2, "r²SCAN+rVV10": 0.09, "optB88-vdW": 0.19, "RPBE": -0.16}, {"member": "Ni(111)", "rev-vdW-DF2": 0.61, "r²SCAN+rVV10": 0.62, "optB88-vdW": 0.6, "RPBE": 0.54}, {"member": "Rh(111)", "rev-vdW-DF2": 0.39, "r²SCAN+rVV10": 0.41, "optB88-vdW": 0.33, "RPBE": 0.22}, {"member": "Ru(0001)", "rev-vdW-DF2": 0.61, "r²SCAN+rVV10": 0.54, "optB88-vdW": 0.55, "RPBE": 0.4}, {"member": "Ru(10-11)", "rev-vdW-DF2": -0.02, "r²SCAN+rVV10": -0.13, "optB88-vdW": 0.02, "RPBE": -0.07}, {"member": "Ru(10-15)", "rev-vdW-DF2": -0.25, "r²SCAN+rVV10": -0.37, "optB88-vdW": -0.31, "RPBE": -0.69}], "agreement": {"margin": 0.05, "all methods but RPBE": {"on_each_member's_sign": {"agree": 7, "disagree": 0, "too_close_to_tell": 1}, "on_each_pair's_order": {"agree": 27, "disagree": 0, "too_close_to_tell": 1}}, "all methods": {"on_each_member's_sign": {"agree": 6, "disagree": 1, "too_close_to_tell": 1}, "on_each_pair's_order": {"agree": 26, "disagree": 1, "too_close_to_tell": 1}}, "r²SCAN+rVV10 against rev-vdW-DF2": {"on_each_member's_sign": {"agree": 7, "disagree": 0, "too_close_to_tell": 1}, "on_each_pair's_order": {"agree": 27, "disagree": 0, "too_close_to_tell": 1}, "mean_difference": -0.0425, "mean_absolute_difference_as_percent_of_the_mean_size": 15.4, "mean_absolute_difference_in_changes_between_members_as_percent_of_their_mean_size": 17.6}, "optB88-vdW against rev-vdW-DF2": {"on_each_member's_sign": {"agree": 7, "disagree": 0, "too_close_to_tell": 1}, "on_each_pair's_order": {"agree": 27, "disagree": 0, "too_close_to_tell": 1}, "mean_difference": -0.0237, "mean_absolute_difference_as_percent_of_the_mean_size": 6.9, "mean_absolute_difference_in_changes_between_members_as_percent_of_their_mean_size": 7.6}, "RPBE against rev-vdW-DF2": {"on_each_member's_sign": {"agree": 6, "disagree": 1, "too_close_to_tell": 1}, "on_each_pair's_order": {"agree": 26, "disagree": 1, "too_close_to_tell": 1}, "mean_difference": -0.187, "mean_absolute_difference_as_percent_of_the_mean_size": 38.6, "mean_absolute_difference_in_changes_between_members_as_percent_of_their_mean_size": 32.9}}}, {"quantity": "the barrier, as the rise from the reactants to the highest of them, the top and the products, in eV", "methods_and_checks": ["Plane-wave PAW DFT. rev-vdW-DF2 made the structures and vibrations, from starts that learned potentials proposed, and r²SCAN+rVV10, optB88-vdW and RPBE are single points on those structures. optB88-vdW is close kin to rev-vdW-DF2, so their agreement shows little, and RPBE has no dispersion, so it binds large fragments too weakly. A star marks what is adsorbed. Each fragment is alone in its cell on a clean face, where a film that grows is crowded and rough. Energies are electronic, with no zero-point energy unless they say so. Against 15 barriers of small molecules on Ru, Rh, Ir and NiAl, derived from measurements (three are those of functionals that match molecular beams, one of them RPBE), the mean absolute error was 0.41 eV (46% of the mean size) in rev-vdW-DF2, 0.50 (55%) in r²SCAN+rVV10, 0.35 (39%) in optB88-vdW and 0.16 (18%) in RPBE. On average rev-vdW-DF2 put the 7 from the gas 0.56 eV (77%) too low, the 5 splittings on the surface 0.29 eV (31%) too low and the 3 recombinations 0.28 eV (22%) too high. In rev-vdW-DF2, 29 differences between them of over 0.2 eV (0.87 on average) were 58% off, and 86% had the right sign. So rev-vdW-DF2 missed our pass mark (0.2 eV and 25%, with differences under 50% off and 85% right in sign). RPBE met it. Trends between faces are barely tested. No measured case had a halogen, a precursor or a large ligand, or was on Mo or a silicide."], "members": [{"member": "Co(0001)", "rev-vdW-DF2": 0.86, "r²SCAN+rVV10": 1.02, "optB88-vdW": 0.83, "RPBE": 0.85}, {"member": "Cu(111)", "rev-vdW-DF2": 1.13, "r²SCAN+rVV10": 1.11, "optB88-vdW": 1.11, "RPBE": 1.11}, {"member": "Ir(111)", "note": "On the lowest proposed path DFT couldn't converge this step's saddle, so the barrier is only an estimate, which may be too high or too low. Further bonds part past its top. ", "rev-vdW-DF2": 0.78, "r²SCAN+rVV10": 0.77, "optB88-vdW": 0.73, "RPBE": 0.46}, {"member": "Ni(111)", "rev-vdW-DF2": 0.88, "r²SCAN+rVV10": 0.93, "optB88-vdW": 0.84, "RPBE": 0.82}, {"member": "Rh(111)", "rev-vdW-DF2": 0.81, "r²SCAN+rVV10": 0.86, "optB88-vdW": 0.74, "RPBE": 0.77}, {"member": "Ru(0001)", "rev-vdW-DF2": 0.95, "r²SCAN+rVV10": 0.94, "optB88-vdW": 0.86, "RPBE": 0.7}, {"member": "Ru(10-11)", "rev-vdW-DF2": 1.13, "r²SCAN+rVV10": 1.16, "optB88-vdW": 1.16, "RPBE": 1.11}, {"member": "Ru(10-15)", "rev-vdW-DF2": 0.81, "r²SCAN+rVV10": 0.8, "optB88-vdW": 0.77, "RPBE": 0.41}], "agreement": {"margin": 0.05, "all methods but RPBE": {"on_each_member's_sign": {"agree": 8, "disagree": 0}, "on_each_pair's_order": {"agree": 19, "disagree": 1, "too_close_to_tell": 8}}, "all methods": {"on_each_member's_sign": {"agree": 8, "disagree": 0}, "on_each_pair's_order": {"agree": 17, "disagree": 3, "too_close_to_tell": 8}}, "r²SCAN+rVV10 against rev-vdW-DF2": {"on_each_member's_sign": {"agree": 8, "disagree": 0}, "on_each_pair's_order": {"agree": 19, "disagree": 1, "too_close_to_tell": 8}, "mean_difference": 0.03, "mean_absolute_difference_as_percent_of_the_mean_size": 4.6, "mean_absolute_difference_in_changes_between_members_as_percent_of_their_mean_size": 39.6}, "optB88-vdW against rev-vdW-DF2": {"on_each_member's_sign": {"agree": 8, "disagree": 0}, "on_each_pair's_order": {"agree": 19, "disagree": 0, "too_close_to_tell": 9}, "mean_difference": -0.0387, "mean_absolute_difference_as_percent_of_the_mean_size": 5.0, "mean_absolute_difference_in_changes_between_members_as_percent_of_their_mean_size": 25.6}, "RPBE against rev-vdW-DF2": {"on_each_member's_sign": {"agree": 8, "disagree": 0}, "on_each_pair's_order": {"agree": 17, "disagree": 3, "too_close_to_tell": 8}, "mean_difference": -0.14, "mean_absolute_difference_as_percent_of_the_mean_size": 15.2, "mean_absolute_difference_in_changes_between_members_as_percent_of_their_mean_size": 110.0}}}]}